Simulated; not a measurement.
{"material": "amorphous Ge₂₂In₁₄Te₆₄", "family": "selector and phase-change alloys", "design": {"base": "Te", "second": "Ge", "second_percent": 22, "third": "In", "third_percent": 14, "fourth": null, "fourth_percent": 0}, "nominal_atomic_percent": {"Ge": 22.0, "In": 14.0, "Te": 64.0}, "method": "One cell of this glass, which learned potentials quenched from the melt and DFT then relaxed. One cell's values scatter about the glass's. The melts were cooled under a load, which was chosen to bring six trial glasses near their measured densities. So fast a quench leaves more disorder than a real glass has, and the composition may really crystallise or unmix. VASP then calculated the cells in r²SCAN+rVV10 at one k-point, without spin. A cell counts as relaxed if no force is over 0.15 eV/Å. A learned potential proposes how the ions follow a strain or a field, and directions in which it slides are pinned. That can leave one cell's modulus a fifth too high. The moduli are Voigt's averages, an upper bound. Neighbours are counted within 0.4 Å of the sum of their covalent radii but not across four-membered rings, and their means are over the atoms. The mean bond length averages each kind of bond's median. The formation energy is from the elements' crystals and molecules, whose runs had their own cutoff and k-meshes, with no correction. The electrons' responses are plain r²SCAN's. The spectrum is of independent electrons on a finer mesh, with the empty bands raised by HSE06's shift. Tauc's line is fitted where α is 100,000 to 400,000 per cm. The index is at 1550 nm, from that spectrum alone. The index leaves out the defects' absorption, below the Tauc gap or under 0.25 eV in r²SCAN. A nearly gapless cell's index can be a fifth from the others'.", "check_against_measurements": {"summary": "Against measurements on chalcogenide films and glasses, this method's mean error, and its root-mean-square error in a change, were: density 3% low and 4% (32 cases, and 1 with no value); Young's modulus 14% low and 20% (32 cases); index 7% high and 11% (18 cases); dielectric constant κ 4% high and 24% (8 cases, and 2 with no value); Tauc gap 22% low and 29% (27 cases). Over amorphous materials of all sorts, they were 1% high and 2% for 50 bond lengths, and 1% high and 13% for 53 coordination numbers. Between like materials the Tauc gap did no better than predicting no change. There were too few cases to judge dielectric constant κ. No formation energy or thermal conductivity was compared.", "properties": {"density": {"bar": "met", "least_change_taken_as_resolved": "10%"}, "Young's modulus": {"bar": "missed, with an error in a change of 20%, against a bar of 13% and 44% for predicting no change", "least_change_taken_as_resolved": "22%"}, "refractive index": {"bar": "missed, with an error in a change of 11%, against a bar of 3.5% and 22% for predicting no change", "least_change_taken_as_resolved": "13%"}, "mean bond length": {"bar": "missed, with an error in a change of 2.7% among films, against a bar of 2% and 22% for predicting no change", "least_change_taken_as_resolved": "4%"}, "mean coordination number": {"bar": "missed, with an error in a change of 13% (15% among films), against a bar of 10% and 69% for predicting no change", "least_change_taken_as_resolved": "17%"}}, "failed": {"Tauc gap, between like materials": "an error in a change of 29%, against a bar of 9% and 24% for predicting no change"}}, "atoms_in_the_cell": {"Ge": 22, "In": 14, "Te": 64}, "density_g_per_cm3": 5.632, "youngs_modulus_gpa": 24.862, "mean_coordination": 3.02, "mean_bond_length_angstrom": 2.803, "formation_energy_ev_per_atom": -0.067, "static_dielectric_constant": 25.769, "refractive_index": 4.277, "tauc_gap_ev": 0.669, "bulk_modulus_gpa": 19.67, "shear_modulus_gpa": 9.641, "electronic_dielectric_constant": 14.413, "hse06_gap_between_levels_at_gamma_ev": 0.855, "failures": [], "structure_from_the_learned_potential": {"cubic_cell_side_angstrom": 14.809, "positions_angstrom": {"Ge": [[4.299, 2.925, 9.235], [4.19, 1.228, 13.013], [12.199, 3.205, 0.542], [14.286, 10.024, 9.33], [3.825, 12.642, 4.481], [11.72, 3.379, 11.162], [11.366, 5.398, 6.829], [10.865, 7.491, 2.449], [11.914, 7.884, 6.832], [8.36, 8.21, 5.109], [0.862, 6.723, 6.894], [5.58, 9.327, 3.058], [2.679, 13.612, 0.221], [14.675, 5.669, 2.284], [11.454, 1.006, 3.076], [11.801, 14.362, 6.258], [9.18, 7.652, 14.331], [4.159, 5.459, 4.772], [11.118, 7.471, 10.94], [5.293, 6.804, 2.904], [3.608, 8.935, 7.936], [7.628, 11.699, 4.272]], "In": [[13.107, 13.413, 14.348], [10.578, 11.572, 12.393], [5.046, 12.104, 12.417], [13.604, 7.318, 13.897], [14.577, 2.673, 8.753], [1.043, 13.279, 7.522], [3.585, 1.421, 5.599], [14.735, 13.659, 3.707], [12.803, 14.027, 10.076], [2.884, 2.493, 1.58], [10.227, 0.288, 13.168], [7.94, 0.659, 4.96], [2.21, 8.927, 0.953], [5.416, 7.886, 13.558]], "Te": [[5.524, 10.498, 5.444], [8.114, 9.859, 2.465], [8.975, 9.302, 12.034], [14.305, 8.963, 6.74], [2.307, 12.528, 12.597], [6.824, 10.371, 13.874], [9.76, 2.017, 1.452], [9.908, 13.691, 10.658], [3.905, 13.894, 7.063], [1.942, 11.017, 9.276], [11.849, 1.778, 8.913], [7.578, 5.909, 1.996], [7.462, 5.498, 8.18], [5.853, 11.663, 9.731], [10.955, 9.128, 4.724], [4.075, 10.925, 1.574], [3.343, 8.656, 11.839], [2.531, 7.64, 4.99], [11.779, 13.263, 3.681], [0.77, 9.279, 13.426], [5.516, 8.919, 9.975], [5.649, 2.615, 1.64], [2.182, 6.922, 9.116], [2.49, 3.336, 7.396], [8.672, 2.536, 13.325], [1.681, 4.213, 3.487], [7.156, 13.789, 2.876], [12.911, 1.23, 13.299], [8.84, 5.585, 4.444], [5.557, 6.929, 6.71], [14.369, 0.592, 5.971], [7.453, 6.138, 12.901], [10.507, 1.926, 5.343], [3.815, 6.571, 0.756], [5.947, 2.754, 4.538], [1.371, 11.551, 5.025], [13.961, 4.655, 6.61], [6.885, 0.117, 10.561], [2.544, 0.257, 3.281], [10.334, 12.829, 0.119], [0.271, 12.412, 1.17], [8.097, 2.579, 10.595], [9.298, 11.987, 6.236], [0.222, 8.283, 2.955], [4.014, 0.5, 10.433], [14.299, 4.416, 11.088], [5.682, 14.291, 14.206], [13.777, 7.238, 10.474], [10.809, 9.389, 8.677], [0.706, 0.288, 10.026], [8.308, 8.411, 7.901], [13.746, 1.937, 2.439], [10.533, 5.274, 9.49], [13.089, 12.108, 7.949], [12.236, 5.297, 3.159], [3.903, 4.767, 11.033], [0.202, 4.993, 14.631], [1.763, 1.323, 14.062], [13.366, 11.817, 11.976], [11.139, 6.01, 13.414], [5.269, 3.574, 13.191], [6.447, 2.816, 7.717], [7.744, 13.97, 7.324], [12.777, 9.046, 1.291]]}}, "structure_relaxed_by_dft": {"cubic_cell_side_angstrom": 14.967, "positions_angstrom": {"Ge": [[4.405, 2.972, 9.244], [4.176, 1.299, 13.126], [12.331, 3.242, 0.602], [14.352, 10.088, 9.396], [3.964, 12.743, 4.622], [11.796, 3.369, 11.165], [11.596, 5.47, 6.794], [10.969, 7.593, 2.391], [11.976, 7.988, 6.815], [8.366, 8.137, 5.062], [0.896, 6.931, 6.937], [5.822, 9.516, 2.977], [2.716, 13.751, 0.182], [14.801, 5.637, 2.301], [11.694, 1.006, 3.166], [12.023, 14.524, 6.386], [9.096, 7.673, 14.524], [4.361, 5.649, 4.797], [11.139, 7.402, 11.106], [5.574, 6.97, 2.94], [3.452, 9.316, 8.069], [7.782, 11.923, 4.304]], "In": [[13.221, 13.547, 14.495], [10.587, 11.743, 12.613], [4.977, 12.266, 12.537], [13.686, 7.249, 13.949], [14.728, 2.529, 8.605], [1.067, 13.416, 7.613], [3.666, 1.346, 5.662], [0.124, 13.896, 3.703], [12.952, 14.16, 10.234], [2.948, 2.551, 1.614], [10.316, 0.348, 13.372], [8.016, 0.726, 5.013], [2.315, 8.955, 1.075], [5.352, 7.968, 13.652]], "Te": [[5.739, 10.566, 5.44], [8.298, 10.235, 2.364], [8.901, 9.521, 12.246], [14.374, 9.105, 6.749], [2.237, 12.752, 12.709], [6.795, 10.492, 14.022], [9.929, 1.968, 1.592], [9.984, 13.899, 10.865], [4.002, 13.999, 7.194], [1.861, 11.164, 9.425], [11.964, 1.732, 8.959], [7.803, 5.894, 2.026], [7.65, 5.482, 8.16], [6.008, 11.79, 9.94], [10.92, 9.177, 4.701], [4.114, 11.062, 1.63], [3.238, 8.824, 12.017], [2.571, 7.739, 4.999], [12.191, 13.428, 3.797], [0.84, 9.282, 13.717], [5.434, 9.073, 9.988], [5.745, 2.451, 1.763], [2.174, 7.154, 9.157], [2.54, 3.316, 7.439], [8.641, 2.505, 13.587], [1.826, 4.377, 3.462], [7.044, 14.015, 2.99], [13.01, 1.23, 13.456], [8.884, 5.479, 4.573], [5.525, 6.872, 6.976], [14.618, 0.649, 6.126], [7.412, 6.244, 12.969], [10.68, 1.859, 5.428], [3.963, 6.651, 0.841], [5.991, 2.819, 4.646], [1.43, 11.735, 5.139], [14.223, 4.853, 6.551], [6.969, 0.124, 10.633], [2.7, 0.215, 3.277], [10.434, 13.042, 0.188], [0.292, 12.598, 1.144], [8.123, 2.63, 10.878], [9.548, 12.284, 6.2], [0.217, 8.291, 2.96], [4.141, 0.571, 10.515], [14.431, 4.32, 11.069], [5.719, 14.504, 14.259], [13.87, 7.127, 10.852], [10.838, 9.347, 8.727], [0.708, 0.26, 10.182], [8.308, 8.416, 7.834], [13.957, 2.023, 2.481], [10.741, 5.286, 9.446], [13.218, 12.25, 8.069], [12.268, 5.345, 3.105], [3.92, 4.776, 11.057], [0.145, 4.965, 14.788], [1.788, 1.307, 14.289], [13.395, 11.868, 12.167], [11.083, 5.988, 13.651], [5.12, 3.718, 13.351], [6.597, 2.776, 7.822], [7.892, 14.14, 7.369], [12.963, 9.053, 1.225]]}}, "run_times": ["melt and quench on a learned NEP in LAMMPS, and an anneal on PET-MAD-S 1.6, 6 runs (100 atoms): 1,011 to 1,235 s each on 4 vCPUs (AMD EPYC).", "r²SCAN+rVV10 relaxation in VASP, 6 runs (100 atoms): 503 to 1,126 s each on 16 vCPUs (AMD EPYC).", "r²SCAN response to a field in VASP, with no result: 118 s on 16 vCPUs (AMD EPYC).", "r²SCAN+rVV10 elastic constants in VASP, 6 runs (100 atoms): 908 to 2,248 s each on 16 vCPUs (AMD EPYC, Intel Xeon).", "HSE06 levels in VASP, 4 runs (100 atoms): 185 to 364 s each on 16 vCPUs (AMD EPYC).", "r²SCAN optical spectrum in VASP, 4 runs (100 atoms): 579 to 743 s each on 16 vCPUs (AMD EPYC, Intel Xeon).", "r²SCAN response to a field in VASP, 3 runs (100 atoms): 2,655 to 4,815 s each on 16 vCPUs (AMD EPYC).", "r²SCAN+rVV10 force constants in VASP, 3 runs (100 atoms): 787 to 1,090 s each on 16 vCPUs (AMD EPYC)."]}